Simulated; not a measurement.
{"formula": "AgCu3Ni4O12", "space_group": "Im-3", "property": "orbital make-up of the electronic states", "method": {"name": "r²SCAN+U (U = 3 eV on Cu and 2.4 eV on Ni), with Löwdin's projections of the states", "program": "our DFT code", "known_error": "In our tests on eleven compounds of Cr to Ni, VASP's U, which acts on other orbitals than our DFT code's, gave the d states 1 to 9 points more of the valence edge, in one made the lowest empty state another band's, and moved the d states' centre up by up to 0.4 eV and the anion's p down by up to 0.6 in the five where those were compared, while another choice of orbitals often changes a share by 10 to 60% of itself."}, "notes": ["Our DFT code projects the states on free atoms' orbitals, made orthogonal by Löwdin's method, and our own script averages over energy, so counts and shares are approximate.", "A shell's centre is the mean energy of the middle 80% of its filled states, over all its element's atoms, and its marks are the means around their 10% and 90% points. Its count includes its share of the bonds, so a formally empty shell has one too.", "What a shell has below the lowest energy that is counted, as in the 2s bands of N, O and F, is left out, so its count can be short.", "Energies are from the Fermi level, and states are counted down to −12 eV. A shell may have gaps between its marks, so its centre is a mean and needn't be a level. Weight in a distant band can pull a mark far out, and the centre too.", "The U lowers the filled states of the shell that it acts on and raises the empty ones, so these figures depend on its size.", "Densities of states are of both spins, and are converged to about 5%, except beside narrow peaks and in dips. Those at the Fermi level are averaged over about 0.1 eV, so beside a steep edge they take in its tail.", "The rest of the states lies in shells that aren't named, such as most elements' outer s, or in no orbital, as between the atoms. Most metals' empty p shells aren't projected on, so their neighbours' counts and shares take in part of that weight.", "The remaining notes are on the crystal's structure and ground state.", "r²SCAN+U can choose the wrong magnetic order, or give one to a crystal that really has none."], "caution": "The crystal's structure or ground state is in some doubt; see the notes after the results.", "structure": {"cell": {"a": 7.187}, "sites": [["Ag", "2a", 0, 0, 0], ["Cu", "6b", 0, 0.5, 0.5], ["Ni", "8c", 0.25, 0.25, 0.25], ["O", "24g", 0, 0.1752, 0.313]], "relaxed_in": "r²SCAN+U (U = 3 eV on Cu and 2.4 eV on Ni)", "starting_structure": "a calculated one from the Open Quantum Materials Database"}, "values": {"filled_shells": {"Ag 4d": {"electrons_per_atom": 9.6, "centre_eV": -2.07, "lower_mark_eV": -3.8, "upper_mark_eV": -0.5}, "Cu 3d": {"electrons_per_atom": 9.0, "centre_eV": -4.28, "lower_mark_eV": -6.3, "upper_mark_eV": -2.4}, "Ni 3d": {"electrons_per_atom": 8.0, "centre_eV": -3.81, "lower_mark_eV": -6.3, "upper_mark_eV": -1.6}, "O 2p": {"electrons_per_atom": 4.9, "centre_eV": -3.51, "lower_mark_eV": -6.5, "upper_mark_eV": -0.6}}, "states_at_the_fermi_level_per_eV_per_atom": 0.64, "mean_states_per_eV_per_atom_in_ranges_from_the_fermi_level": {"−1.5 to 0 eV": 0.7, "−0.3 to 0 eV": 0.6, "0 to 0.3 eV": 0.41, "0 to 1.5 eV": 0.35}, "shares_at_the_fermi_level_percent": {"O 2p": 72, "Ag 4d": 15, "Ni 3d": 9, "Cu 3d": 3, "the rest": 2}, "states_at_the_fermi_level_per_eV_per_atom_of_its_element": {"Ag 4d": 1.88, "Cu 3d": 0.12, "Ni 3d": 0.28, "O 2p": 0.76}}, "ground_state": {"method": "r²SCAN+U", "program": "our DFT code", "energy_above_hull_meV_per_atom": 134, "magnetic_order": "ferrimagnetic"}, "notes_on_the_results": {"notes": ["Within 1.5 eV of the Fermi level the density of states, per eV and atom and averaged over about 0.1 eV, is highest (0.91) at −0.55 eV. Within 1.5 eV of the Fermi level it is lowest (0.13) at +0.65 eV.", "The remaining notes are on the crystal's structure and ground state.", "The electrons with a U may settle in several states, and this is the lowest that a search found in this cell.", "The crystal comes out as a metal with its U, which suits insulators: a U favours moments, and an order of charges or orbitals that would open a gap can be missed."]}, "run_times": {"this_property": ["Our DFT code, r²SCAN+U single point with density of states (20 atoms, 7×7×7 k-mesh, 13×13×13 k-mesh for the density of states, spin-polarised): 2.3 min on 16 vCPUs (Intel Xeon)."]}}